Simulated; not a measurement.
{"formula": "Na4BaCu3F12", "space_group": "Im-3", "property": "magnetic ground state among collinear orders", "method": {"name": "r²SCAN", "program": "dft", "known_error": "On insulators without a U in our tests, it told rightly whether a magnet has a net moment or is an antiferromagnet in 124 of 135, missed measured ordered moments by 0.4 μB on average, and gave an order to 9 of 22 that really have none. Its competing phases and elements may have used any of our builds. Put on one zero, their energies agreed within 0.13 meV per atom in nine of ten, but about one magnetic run in fifty ended in another state."}, "notes": ["The moments are spins alone, and a site's is that within a sphere whose radius is about 0.4 of its atom's shortest bond."], "caution": "Some of these results are doubtful; see the notes after them.", "structure": {"cell": {"a": 8.019}, "sites": [["Na", "8c", 0.25, 0.25, 0.25], ["Ba", "2a", 0, 0, 0], ["Cu", "6b", 0, 0.5, 0.5], ["F", "24g", 0, 0.1576, 0.3237]], "relaxed_in": "r²SCAN", "starting_structure": "a calculated one from the Alexandria database"}, "values": {"magnetic_order": "ferromagnetic", "kind_of_order_is_decided_in_this_method": false, "net_moment_μB_per_formula_unit": 3.0, "magnetisation_T": 0.14, "site_moments_μB": {"Cu": 0.76, "F": 0.06}, "list_of_orders": [{"order": "spins opposed in all of the Cu–Cu pairs at 4.01 Å", "energy_meV_per_magnetic_atom": 0.0}, {"order": "parallel spins", "energy_meV_per_magnetic_atom": 0}, {"order": "spins opposed in 2/3 of the Cu–Cu pairs at 4.01 Å", "energy_meV_per_magnetic_atom": 0.2}, {"order": "spins opposed in 1/3 of the Cu–Cu pairs at 4.01 Å", "energy_meV_per_magnetic_atom": 0.2}]}, "ground_state": {"method": "r²SCAN", "program": "dft", "energy_above_hull_meV_per_atom": 25}, "notes_on_the_results": {"notes": ["By their coarse meshes of k-points, the list's energies can be several meV off.", "The lowest orders that were compared lie within 1 meV per magnetic atom of each other, so in this method the crystal would order only below about 10 K, if at all, unless other pairs of spins couple more strongly.", "Another structure of this formula, one from the Materials Project in space group Ia-3, lies 23 meV per atom below the crystal.", "The magnetic order is undecided, since the lowest states are too close to rank with confidence. One of them has opposed spins and no net moment, and the values are for another.", "This is the lowest state found from five collinear starts. The list's distances and energies, per Cu, are from rougher runs with fewer k-points, on the structure relaxed from parallel spins. With the full k-points, and relaxed only where that promised a gain, the best other state lies within 0.1 meV per Cu of it. The list leaves out the state without moments, which lies at +665.", "Without a U, the gap in r²SCAN of a compound with moments on an open d shell can be several times too narrow."]}}